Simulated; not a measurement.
{"formula": "Zr(SO4)2", "space_group": "Pnma", "property": "lattice thermal conductivity", "of": {"temperature_K": 600}, "method": {"name": "the phonons' Boltzmann equation with three-phonon, four-phonon and isotope scattering, and wave-like tunnelling between branches, on forces from r²SCAN", "program": "The DFT code, phono3py 4.13 and FourPhonon 1.3, with our own scripts for the force constants", "known_error": "In our tests near 300 K, some in PBEsol, crystals that were too anharmonic for this method or had imaginary modes came out at 0.3 to 4 times the measured value."}, "notes": ["The crystal is taken as perfectly ordered, and any mixing of its elements on one kind of site, as in a solid solution, would usually lower the conductivity, and greatly if their masses differ widely.", "An element's sites are numbered in the order in which the structure lists them.", "Wavevectors q are in the reciprocal axes of the conventional cell.", "The remaining notes are on the crystal's structure and ground state.", "The gap in r²SCAN is typically 20 to 30% too narrow, by our tests."], "caution": "Some of these results are doubtful; see the notes after them.", "values": {"conductivity_W_per_m_K": null}, "structure": {"cell": {"a": 8.628, "b": 5.472, "c": 10.974}, "sites": [["Zr", "4c", 0.2448, 0.25, 0.1038], ["S", "4c", 0.1469, 0.25, 0.4075], ["S", "4c", 0.4989, 0.25, 0.6553], ["O", "4c", 0.0693, 0.25, 0.9675], ["O", "4c", 0.1081, 0.25, 0.747], ["O", "4c", 0.2613, 0.25, 0.3081], ["O", "4c", 0.4879, 0.25, 0.1428], ["O", "8d", 0.1052, 0.5334, 0.1622], ["O", "8d", 0.1672, 0.0297, 0.4825]], "relaxed_in": "r²SCAN", "starting_structure": "a calculated one from the Materials Project"}, "ground_state": {"method": "r²SCAN", "program": "dft", "energy_above_hull_meV_per_atom": 0, "magnetic_order": "none"}, "notes_on_the_results": {"notes": ["The conductivity isn't settled, since the calculation gives its phonons a mean width of 13.6% of their frequencies, which is too wide for the method, whose limit is 8%. That width may be the method's error, since the crystal has stiff bonds, with phonons up to 1356 cm⁻¹, and where such bonds swing, as in a molecular ion, this method can overstate four-phonon scattering. Without four-phonon scattering, whose calculated rates are unsure once they are so high, the mean width would be 4.4%. The fitted force constants give no imaginary phonon.", "The solution itself came to 1.19 W/(m K), as a mean over directions. That and the figures below may be far off, and count as no values. In our tests, crystals that were too anharmonic mostly came out at 0.4 to 0.9 times their measured conductivities, but CuI at 4 times. The force constants were fitted to the forces in 36 randomly displaced supercells, with Born charges found by perturbation theory with r²SCAN.", "By direction, the solution came to 1.14 W/(m K) along a, 1.29 along b and 1.13 along c.", "The heat capacity is 2.97 MJ/(m³ K). In displacements as large as classical thermal motion's, the cubic forces are 18% of the harmonic ones. The strongest bonds set that figure, which says little of a loosely held atom. Over all the modes, most of which carry little heat, the phonons' widths are on average 13.6% of their frequencies, and would be 4.4% without four-phonon scattering. Four-phonon collisions make 42% of the scattering of those that carry the heat.", "Half of the heat is carried by phonons below 119 cm⁻¹, and nine tenths below 598, in a spectrum that reaches 1356 and whose widest gap runs from 645 to 998. Half is carried by free paths of over 0.64 nm, in modes that hold 3.0% of the heat capacity. Half is carried by phonons that are faster than 2.0 km/s, and half by those that live longer than 0.46 ps. These medians follow whichever modes still carry the heat, so more scattering can raise them.", "By frequency, in steps of 200 cm⁻¹ from zero, the shares of the heat are 67, 17, 6, 3, 0 and 3%, with 4% above 1200. By branch, counted from the lowest at each wavevector, the first 6 carry 14, 16, 9, 1, 2 and 1%, and the other 126 together 57%.", "These are the 8 modes with the largest shares of the heat on this mesh of 105 wavevectors, each with its number of equivalent wavevectors, its frequency, speed and lifetime, and their joint share: branch 3 at q = (0, 1/7, 0), ×2, 54 cm⁻¹, 5.7 km/s, 2.1 ps, 6.3%; branch 2 at q = (0, 1/7, 0), ×2, 30 cm⁻¹, 3.4 km/s, 4.8 ps, 5.0%; branch 2 at q = (1/5, 0, 0), ×2, 30 cm⁻¹, 3.6 km/s, 4.5 ps, 4.6%; branch 1 at q = (0, 1/7, 1/3), ×4, 45 cm⁻¹, 3.0 km/s, 2.8 ps, 4.5%; branch 1 at q = (1/5, 0, 0), ×2, 24 cm⁻¹, 2.9 km/s, 5.5 ps, 3.5%; branch 1 at q = (0, 0, 1/3), ×2, 30 cm⁻¹, 2.2 km/s, 2.7 ps, 1.7%; branch 2 at q = (1/5, 1/7, 0), ×4, 41 cm⁻¹, 3.2 km/s, 1.0 ps, 1.6%; branch 2 at q = (0, 0, 1/3), ×2, 40 cm⁻¹, 3.7 km/s, 0.75 ps, 1.2%. The modes nearest Γ also stand for the longer waves that the mesh misses, so their shares, and those of the lowest frequencies, depend on the mesh. The four-phonon rates are sampled at random, so the lifetime and share of a mode that is scattered mostly that way can be far off.", "It would be 38% higher without four-phonon scattering, 1% higher with one isotope of each element, and the same by relaxation times, which treat every collision as resisting the flow. Tunnelling between modes gives 75% of it, or 0.89 W/(m K), which is left out of the shares of the heat above. Our own correction for the longest sound waves, which phono3py's mesh samples poorly, gives 3% of the conductivity. In grains of 100 nm, whose walls scatter every phonon, it is 1.17 W/(m K), or 98% as much. Of the heat in those grains, tunnelling aside, half is carried below 128 cm⁻¹ and nine tenths below 614, and the lowest three branches carry 36%. With the bulk crystal's tunnelling, the conductivity within such a grain is 1.12 W/(m K) along a, 1.27 along b and 1.12 along c. Tunnelling isn't calculated again for the mean values without four-phonon scattering, with one isotope of each element and in grains, but is held at 0.89 W/(m K).", "By the fitted force constants, the lowest optical mode at Γ is 51 cm⁻¹, moving the atoms mostly along b, with 59% of its kinetic energy on O (38% on O6 and 11% on O2), 26% on Zr and 14% on S; and the lowest mode of the waves that double the cell, at q = (0, 0, 1/2), is 39 cm⁻¹, moving the atoms mostly along b, with 51% of its kinetic energy on O (27% on O6), 30% on Zr and 19% on S (12% on S1). Under 40 cm⁻¹ the fit can be off by tens of cm⁻¹, and can hide a weak instability.", "At 600 K its phonons are strongly damped. Heat then also shifts their frequencies, which is left out, and can change the value by a third or more. The widths and the four-phonon share may be too high, and the conductivity too low, since the crystal has stiff bonds, with phonons up to 1356 cm⁻¹, and where such bonds swing, as in a molecular ion, this method can overstate four-phonon scattering.", "A separate calculation of its harmonic spectrum, by frozen waves, found no imaginary mode at its own wavevectors."]}, "run_times": {"this_property": ["Drawing of randomly displaced supercells: 4 s on 4 vCPUs (AMD EPYC).", "r²SCAN single point, 40 runs: from 11 s (132 atoms, 2 k-points) to 50 s (220 atoms, 4 k-points) on 16 vCPUs (AMD EPYC), summing to 17 min.", "r²SCAN DFPT permittivity and Born charges with their ground state (44 atoms, 24 k-points, further k-points of its own for the field's response): 27 s on 16 vCPUs (AMD EPYC).", "phono3py and FourPhonon, phonon Boltzmann transport with three-phonon scattering and randomly sampled four-phonon processes, after a fit of force constants to given forces (44 atoms, 105 three-phonon q-points): 11 min on 16 vCPUs (AMD EPYC).", "Together these used 7.8 vCPU-hours."]}}